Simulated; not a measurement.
{"formula": "ScZr5Ru6", "space_group": "Cmmm", "property": "relaxed structure and formation energy", "method": {"name": "r²SCAN", "program": "dft", "known_error": "On alloys and other crystals with few anions or none in our tests, it missed measured formation enthalpies by 0.05 eV per atom and volumes by 1.5% on average. Its competing phases and elements may have used any of our builds. Put on one zero, their energies agreed within 0.13 meV per atom in nine of ten, but about one magnetic run in fifty ended in another state."}, "notes": ["A learned potential took the relaxation's first steps, and DFT finished it. No distortion of lower symmetry was looked for, except any that an order of spins or orbitals brings, so the crystal may be unstable against one.", "The hull is built from a list of measured and predicted phases of these elements, in the same method. Most of those were relaxed by a learned potential and then loosely by DFT, which in a few left the potential's cell as it was.", "In our tests the cohesive energies of 22 transition metals missed by 0.4 eV per atom on average, and a compound carries its elements' errors in proportion.", "The states at the Fermi level are averaged over about 0.1 eV.", "A label such as Zr1 counts that element's sites, in the structure's order.", "The formation energy is relative to hcp Sc (ferromagnetic in r²SCAN, unlike the real metal; the moments lower that metal by about 40 meV per Sc atom), ω-Zr (lower in r²SCAN than its usual form) and hcp Ru.", "Our list of phases has no other structure of this formula, so none was compared."], "values": {"formation_energy_eV_per_atom": -0.735, "energy_above_hull_meV_per_atom": 0, "cohesive_energy_eV_per_atom": 6.59, "band_gap_eV": 0.0, "states_at_fermi_level_per_eV_per_atom": 0.23, "unenhanced_sommerfeld_coefficient_mJ_per_K2_per_mol_of_atoms": 0.55, "density_g_per_cm3": 8.93, "volume_Å3_per_atom": 17.16, "magnetic_order": "none", "dimensions_of_bonding": 3, "is_polar": false, "nearest_neighbours_Å": {"Zr–Ru": 2.8, "Sc–Ru": 2.82}, "neighbours": {"Sc": "8 Ru at 2.82 Å and 6 Zr (4 at 3.23 and 2 at 3.25 Å)", "Zr1": "8 Ru (4 at 2.81 and 4 at 2.82 Å), 4 Zr at 3.25 Å and 2 Sc at 3.25 Å", "Zr2": "8 Ru (2 at 2.80, 4 at 2.82 and 2 at 2.83 Å), 2 Sc at 3.23 Å and 4 Zr (2 at 3.25 and 2 at 3.29 Å)", "Zr3": "8 Ru (2 at 2.80 and 6 at 2.81 Å) and 6 Zr (4 at 3.25 and 2 at 3.26 Å)", "Ru1": "6 Zr (4 at 2.80 and 2 at 2.81 Å), 2 Sc at 2.82 Å and 6 Ru (1 at 3.22, 4 at 3.26 and 1 at 3.27 Å)", "Ru2": "7 Zr (3 at 2.81, 3 at 2.82 and 1 at 2.83 Å), 1 Sc at 2.82 Å and 6 Ru at 3.23 to 3.26 Å"}, "lowest_mixture_of_other_formulas": [{"formula": "ScZr3Ru4", "space_group": "R-3m", "share_of_atoms": 0.667, "formation_energy_eV_per_atom": -0.736, "structure_is_by_analogy": true}, {"formula": "ZrRu", "space_group": "Pm-3m", "share_of_atoms": 0.333, "formation_energy_eV_per_atom": -0.72, "structure_is_from": "the Materials Project"}], "energy_above_that_mixture_meV_per_atom": -5}, "structure": {"cell": {"a": 4.597, "b": 13.787, "c": 6.497}, "sites": [["Sc", "2a", 0, 0, 0], ["Zr", "2d", 0, 0, 0.5], ["Zr", "4i", 0, 0.3353, 0], ["Zr", "4j", 0, 0.3337, 0.5], ["Ru", "4l", 0, 0.5, 0.2519], ["Ru", "8n", 0, 0.1675, 0.2503]], "relaxed_in": "r²SCAN", "before_relaxation": {"source": "a calculated one from the Alexandria database", "space_group": "Cmmm", "cell": {"a": 4.615, "b": 13.879, "c": 6.532}, "sites": [["Sc", "2a", 0, 0, 0], ["Zr", "2d", 0, 0, 0.5], ["Zr", "4i", 0, 0.3352, 0], ["Zr", "4j", 0, 0.3338, 0.5], ["Ru", "4l", 0, 0.5, 0.2513], ["Ru", "8n", 0, 0.1673, 0.2501]]}}, "notes_on_the_results": {"notes": ["The relaxed crystal is itself among the listed phases, one from Alexandria.", "No lower state came from starting with parallel spins."]}, "run_times": {"relaxation_and_ground_state": ["The learned potential PET-MAD, first guess at the structure, which DFT may not use (12 atoms): 16 s on 4 vCPUs (AMD EPYC).", "r²SCAN single point, 5 runs (12 atoms): from 12 s (160 k-points, light settings) to 24 s (432 k-points) on 4 vCPUs (AMD EPYC), summing to 86 s.", "r²SCAN relaxation, 2 runs (12 atoms): 16 s (192 k-points, 5 steps) and 17 s (432 k-points, 4 steps) on 16 vCPUs (AMD EPYC).", "r²SCAN single point with band energies (12 atoms, 216 k-points, bands at 188 k-points): 16 s on 16 vCPUs (AMD EPYC).", "Together these used 20 vCPU-minutes."]}}